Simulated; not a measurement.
{"formula": "KS6Br", "space_group": "P-1", "property": "band gap", "method": {"name": "HSE06, without phonons or spin–orbit coupling, but for the values that name the coupling", "program": "dft", "known_error": "In our tests on 150 semiconductors to which it gave 1 to 4 eV, HSE06 missed the measured gap by 0.3 eV on average, and was up to about 1 eV too narrow in ionic ones."}, "notes": ["HSE06's band edges were sought on its k-mesh, at points where the ground state's bands lie at or near their edges, and where its own levels pointed to a narrower gap. So a place that symmetry doesn't fix is usually taken from those bands, and is only rough.", "Coordinates of k are in the reciprocal axes of the conventional cell."], "caution": "The crystal's structure or ground state is in some doubt; see the notes after the results.", "structure": {"cell": {"a": 4.404, "b": 4.49, "c": 11.88, "alpha": 96, "beta": 102.27, "gamma": 91.1}, "sites": [["K", "1a", 0, 0, 0], ["S", "2i", -0.0291, 0.7357, 0.3765], ["S", "2i", 0.2263, 0.6806, 0.2476], ["S", "2i", 0.3979, 1.0164, 0.6909], ["Br", "1e", 0.5, 0.5, 0]], "relaxed_in": "r²SCAN+rVV10", "starting_structure": "a calculated one from the Alexandria database"}, "values": {"band_gap_eV": 3.21, "gap_type": "indirect", "valence_top_at": "near k = (−0.31, 0.5, 0.17)", "conduction_bottom_at": "near k = (0.5, 0.2, −0.44)", "least_direct_gap_eV": 3.45, "least_direct_gap_at": "near k = (−0.48, 0.37, 0.39)", "band_gap_with_spin_orbit_eV": 3.2}, "ground_state": {"method": "r²SCAN+rVV10", "program": "dft", "energy_above_hull_meV_per_atom": 64, "band_gap_eV": 2.38, "magnetic_order": "none"}, "notes_on_the_results": {"notes": ["The gap with spin–orbit coupling is HSE06's, less the 0.01 eV that the coupling takes from the gap in r²SCAN on this structure.", "The remaining notes are on the crystal's structure and ground state.", "The crystal's relaxation moved far from the starting structure.", "Started from a learned potential's guess instead, DFT relaxes the crystal into another form, with space group P-1 and 27.05 Å³ per atom, which is 13 meV per atom lower, and which the energy above the hull doesn't count."]}, "run_times": {"this_property": ["HSE06 single point with band energies (8 atoms, 50 k-points, bands at 7 k-points): 23 s on 16 vCPUs (Intel Xeon).", "r²SCAN single point (8 atoms, 50 k-points): 9 s on 4 vCPUs (Intel Xeon).", "r²SCAN single point (8 atoms, 210 k-points): 10 s on 16 vCPUs (Intel Xeon).", "r²SCAN single point with band energies (8 atoms, 50 k-points, bands at 171 k-points): 5 s on 16 vCPUs (Intel Xeon).", "r²SCAN single point with band energies (8 atoms, 50 k-points, bands at 61 k-points): 22 s on 4 vCPUs (Intel Xeon).", "r²SCAN+SOC single point with band energies (8 atoms, 50 k-points, with a search for the band edges over many further k-points): 10 s on 16 vCPUs (Intel Xeon).", "Together these used 15 vCPU-minutes.", "Of these, the runs added for a study of the band edges with spin–orbit coupling (methods run: r²SCAN, r²SCAN+SOC) used 8.7 vCPU-minutes.", "A calculation may also rest on runs that weren't added for it."]}}